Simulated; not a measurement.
{"formula": "Cs2Ti2S9", "space_group": "R3", "property": "band gap under pressure", "method": {"name": "r²SCAN+rVV10, from cells of slightly less and more volume with the shape and atoms relaxed, at 0 K", "program": "dft", "known_error": "In our tests of r²SCAN on nine mostly stiff crystals without moments, the gap's dE/d ln V was on average 1.0 eV from the measured one and its dE/dP 7 meV per GPa, though a soft crystal's error per GPa can be many times that."}, "notes": ["The remaining notes are on the crystal's structure and ground state.", "The gap in r²SCAN+rVV10 is typically 20 to 30% too narrow, by our tests."], "caution": "Some of these results are doubtful; see the notes after them.", "structure": {"cell": {"a": 13.528, "c": 19.827}, "sites": [["Cs", "3a", 0, 0, 0], ["Cs", "3a", 0, 0, 0.2342], ["Cs", "3a", 0, 0, 0.5725], ["Cs", "9b", 0.0158, 0.642, 0.4328], ["Ti", "9b", 0.0199, 0.3786, 0.8827], ["Ti", "9b", 0.0201, 0.3418, 0.0455], ["S", "9b", 0.0091, 0.1781, 0.7118], ["S", "9b", 0.0161, 0.4815, 0.6172], ["S", "9b", 0.0244, 0.2013, 0.8792], ["S", "9b", 0.0397, 0.4674, 0.302], ["S", "9b", 0.0573, 0.2453, 0.4693], ["S", "9b", 0.0738, 0.5226, 0.9672], ["S", "9b", 0.1373, 0.4684, 0.7871], ["S", "9b", 0.1603, 0.7755, 0.2352], ["S", "9b", 0.1815, 0.0625, 0.4072]], "relaxed_in": "r²SCAN+rVV10", "starting_structure": "a measured one from the Crystallography Open Database"}, "values": {"gap_slope_with_pressure_meV_per_GPa": -47.6, "gap_slope_with_log_volume_eV": 0.85, "least_direct_gap_slope_with_log_volume_eV": 0.76, "hydrostatic_bulk_modulus_GPa": 17.9}, "ground_state": {"method": "r²SCAN+rVV10", "program": "dft", "energy_above_hull_meV_per_atom": 4, "band_gap_eV": 1.24, "magnetic_order": "none"}, "notes_on_the_results": {"notes": ["With 2% less and more volume (steps of 0.02 in ln V), and the shape and atoms relaxed, the pressure changes by +0.38 and −0.34 GPa, which is a bulk modulus of 17.9 GPa. Each 1% of volume changes a by 0.43% and c by 0.14%.", "The r²SCAN+rVV10 gap changes by −17 meV when squeezed and by +17 meV when stretched, so dE/d ln V is 0.85 eV and dE/dP is −47.6 meV per GPa.", "The least direct gap changes by −15 meV when squeezed and by +15 meV when stretched, so its dE/d ln V is 0.76 eV and its dE/dP is −42.5 meV per GPa.", "A slope of under 1 eV in the volume is within the method's error, so even its sign is unsure."]}, "run_times": {"this_property": ["r²SCAN+rVV10 relaxation in a fixed cell, 5 runs (39 atoms, 50 k-points): from 23 s (1 step) to 80 s (6 steps) on 16 vCPUs (AMD EPYC), summing to 5.1 min.", "r²SCAN+rVV10 single point with band energies, 3 runs (39 atoms, 3×3×3 k-mesh, bands at 27 k-points): 29 to 42 s each on 16 vCPUs (AMD EPYC), summing to 1.7 min.", "Together these used 1.8 vCPU-hours."]}}